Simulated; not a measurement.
{"formula": "BaO", "space_group": "Fm-3m", "property": "point defect", "of": {"defect": "C on O's site"}, "method": {"name": "DD-RSH-CAM supercell at one k-point, with the atoms held where r²SCAN left them after a search in PBEsol, and corrected for its size", "program": "VASP 6.6.1, with our DFT code for the band gap and the permittivities, and pydefect 0.10.1 for the correction", "known_error": "Four deep acceptors' levels were 0.4 to 1.2 eV deeper than measured."}, "notes": ["In our tests on nine oxides of Zn, Cd or main-group metals, DD-RSH-CAM's gap was always wider than the measured one, by 0.7 eV on average. So this gap may be too wide, and levels may lie nearer one edge or both than is given.", "The remaining notes are on the crystal's structure and ground state.", "The gap in r²SCAN is typically 20 to 30% too narrow, by our tests."], "caution": "Some of these results are doubtful; see the notes after them.", "values": {"host_band_gap_eV": 4.58, "stable_charges": [4, 0, -1, -2], "further_charges_may_be_stable": true, "transition_levels": [{"charges": "+4/0", "above_valence_band_eV": 3.1, "below_conduction_band_eV": 1.48}, {"charges": "0/-1", "above_valence_band_eV": 3.78, "below_conduction_band_eV": 0.81}, {"charges": "-1/-2", "above_valence_band_eV": 4.48, "below_conduction_band_eV": 0.1}]}, "structure": {"cell": {"a": 5.544}, "sites": [["Ba", "4a", 0, 0, 0], ["O", "4b", 0.5, 0.5, 0.5]], "relaxed_in": "r²SCAN", "starting_structure": "a measured one from the Crystallography Open Database"}, "ground_state": {"method": "r²SCAN", "program": "our DFT code", "energy_above_hull_meV_per_atom": 0, "magnetic_order": "none"}, "notes_on_the_results": {"notes": ["Charges from +4 to −2 were calculated, in a supercell of 54 atoms whose images lie 11.8 Å apart. There, at one mean-value k-point, away from Γ, VASP relaxed 25 defect structures with PBEsol, and then, with r²SCAN, the best at each charge that the defect held. A relaxation stops, often at its first step in the second functional, once it is predicted to gain under 4 meV more in the first or 8 meV in the second, and that gain is counted. One that runs out of steps may have up to 50 meV left. The size correction (after Kumagai and Oba) uses a static permittivity of 59.", "VASP then ran DD-RSH-CAM on seven of the defect's structures and on the perfect cell, with the atoms held. Those are the states that were stable in r²SCAN or might become so, and the hybrid hasn't tested any other charge. The valence-band top is the perfect cell's highest level, moved by r²SCAN's step from its k-point to the true top, and the gap of 4.6 eV is DD-RSH-CAM's by our DFT code. DD-RSH-CAM's share of exact exchange falls from 100% at short range to 26% at long range, which is the inverse of the crystal's electronic permittivity, and is half way between at 0.4 Å.", "As the Fermi level rises through the gap, the defect's charge goes from +4 to 0, then −1, then −2. (+4/0) lies 3.10 eV above the valence-band top and 1.48 eV below the conduction-band bottom. It takes more than one electron at once (negative U), and there the charge +3 lies 0.57 eV higher, +2 lies 0.54 eV higher and +1 lies 0.75 eV higher. (0/−1) lies 3.78 eV above the valence-band top and 0.81 eV below the conduction-band bottom. (−1/−2) lies 4.48 eV above the valence-band top and 0.10 eV below the conduction-band bottom.", "Counting from the valence-band top, the study from r²SCAN's energies, in HSE06's gap of 3.3 eV, has (+4/0) at 2.06 eV; (0/−1) at 2.77 eV. That puts (+4/0) 1.26 eV and (0/−1) 0.56 eV below HSE06's conduction-band bottom.", "At a charge of −2, it has 6 Ba at 2.75 to 2.83 Å, where O had 6 Ba at 2.77 Å. At a charge of −1, with one unpaired electron and 68% of the atoms' spin on one C, it has 6 Ba at 2.69 to 2.87 Å, where O had 6 Ba at 2.77 Å. At a charge of 0, with two unpaired electrons and 74% of the atoms' spin on one C, it has 6 Ba at 2.81 to 2.95 Å, where O had 6 Ba at 2.77 Å. At a charge of +4, it has 3 O at 1.44 Å and 3 Ba at 2.77 Å, where O had 6 Ba at 2.77 Å (of which 3 Ba are now 5.03 to 5.06 Å away), and lies 2.7 Å off the site, and 3 O atoms have moved 0.9 Å off their sites.", "That near the conduction-band bottom, and at so high a charge, (−1/−2) may not lie in the gap at all, given the error of the correction for the cell's size.", "No charge more positive than +4 was calculated, though it may reach one, so a level may be missing. Each charge's spin was chosen in PBEsol, at a k-point that splits degenerate levels, so a higher one may be the true one. At a charge of +4 it has moved so far that it is really an interstitial beside a vacancy. Only the nearest neighbours are listed, so longer bonds may be left out."]}, "run_times": {"this_property": ["Our DFT code, r²SCAN DFPT permittivity and Born charges with their ground state (2 atoms, 7×7×7 k-mesh, further k-points of its own for the field's response): 6 s on 4 vCPUs (AMD EPYC).", "Our DFT code, RPA@r²SCAN dielectric matrix at one q-point with its ground state (2 atoms, 2×2×2 k-mesh, 382 empty bands, 150 eV screening cutoff): 2 s on 4 vCPUs (AMD EPYC).", "Our DFT code, DD-RSH-CAM single point (2 atoms, 6×6×6 k-mesh): 7 s on 16 vCPUs (AMD EPYC).", "Our DFT code, r²SCAN single point (2 atoms, 6×6×6 k-mesh): 3 s on 4 vCPUs (Intel Xeon).", "Our DFT code, HSE06 single point (2 atoms, 6×6×6 k-mesh): 3 s on 16 vCPUs (AMD EPYC).", "Our DFT code, r²SCAN single point with band energies (2 atoms, 432 k-points, bands at 4 k-points): 3 s on 4 vCPUs (Intel Xeon).", "Our DFT code, r²SCAN DFPT Γ-point phonons, permittivity and Born charges with their ground state (2 atoms, 7×7×7 k-mesh, further k-points of its own for the field's response): 7 s on 4 vCPUs (Intel Xeon).", "pydefect, finite-size charge corrections, 33 runs: 1 to 3 s each on 4 vCPUs, summing to 83 s.", "Its runs, timed or not, include those on the perfect crystal, and the semilocal search for the defect's structures."]}}